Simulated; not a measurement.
{"formula": "Ru2AlSb", "space_group": "Fm-3m", "property": "optical response and colour of a metal", "method": {"name": "r²SCAN", "program": "dft", "known_error": "In our tests on 21 metals, its reflectance near 633 nm missed the measured one by 4 percentage points in the median, but by 19 to 28 in copper, TiN and AuAl₂, and in an earlier test by 38 in VN."}, "notes": ["The spectrum is that of independent particles, without local fields or spin–orbit coupling. The free electrons' damping isn't calculated, but taken as 0.1 eV. The transitions between bands are smeared by 0.1 eV, and their lifetimes, which would smooth peaks and dips, are left out.", "A reflectance is a flat surface's at normal incidence, and the colour is that of its mirror reflection in daylight. They and ε are means over polarisations. The film is free-standing and has that mean ε, and the sunlight is AM1.5G. The sphere is far smaller than the wavelength, and a value for a range is a mean over photon energy. The dip is the lowest clear local minimum from 390 to 750 nm, and its place is only rough.", "The lowest plasmon is taken as the first energy at which ε₁ rises through zero with an ε₂ under 2, or under 5 if that zero is sharp. The strongest peak of energy loss can lie far higher. Over 8 eV ε₁ often grazes zero, so the plasmon can be many eV wide, and another zero could have counted. Its energy hasn't been tested against measurement."], "values": {"unscreened_plasma_energy_of_free_electrons_eV": 3.6, "lowest_plasmon_eV": 20.6, "interband_onset_eV": null, "reflectance_percent": {"450 nm": 49, "550 nm": 45, "633 nm": 44, "650 nm": 44}, "permittivity_at_633_nm": {"ε1": 7.8, "ε2": 15}, "dip_in_reflectance": {"wavelength_nm": 400, "reflectance_percent": 43}, "interband_ε2": {"0.5 eV": 70, "0.75 eV": 26, "1 eV": 20, "1.25 eV": 19, "1.5 eV": 16, "2 eV": 15, "3 eV": 14, "5 eV": 6.2}, "colour_CIELAB": {"L*": 73, "a*": -1, "b*": -4, "C*": 4}, "sunlight_absorbed_by_an_opaque_piece_percent": 49, "daylight_through_a_10_nm_film_percent": 26, "absorption_of_a_small_sphere_in_water_um2_per_um3": {"400 to 700 nm": 12, "700 to 1350 nm": 7.0}, "mean_interband_ε2_from_800_to_2500_nm": 25}, "structure": {"cell": {"a": 6.196}, "sites": [["Ru", "8c", 0.25, 0.25, 0.25], ["Al", "4a", 0, 0, 0], ["Sb", "4b", 0.5, 0.5, 0.5]], "relaxed_in": "r²SCAN", "starting_structure": "a calculated one from the Alexandria database"}, "ground_state": {"method": "r²SCAN", "program": "dft", "energy_above_hull_meV_per_atom": 100, "magnetic_order": "none"}, "notes_on_the_results": {"notes": ["The mean ε₁ first rises through zero at 1.14 eV, but with an ε₂ of 21 that is too damped to count as a plasmon. The lowest zero that is sharp, or has little loss, is the plasmon at 20.60 eV.", "Up to 8 eV, the mean ε₂ of the transitions between bands has local peaks of 21 at 2.6 eV and 12 at 6.5 eV. It is already over 1 at 0.3 eV, the lowest energy that is looked at, so no onset is given. A clear window, in which it stays under 1 just above the plasmon, is looked for only where the plasmon lies under 5 eV.", "Between 0.5 and 5 eV, a small sphere of it in water absorbs with its most prominent peak at 4.20 eV, where its cross-section for each volume is 62 μm² per μm³ and ε is −1.4 + 6.5i. The sphere's plasmon needs ε₁ near −3.5 and a small ε₂."]}, "run_times": {"this_property": ["r²SCAN single point with independent-particle optics (4 atoms, 1,024 k-points, 55 bands, k·p interpolation between the k-points): 24 s on 4 vCPUs (AMD EPYC)."]}}